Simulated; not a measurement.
{"formula": "Ni2NbSn", "space_group": "P6_3/mmc", "property": "orbital make-up of the electronic states", "method": {"name": "r²SCAN, with Löwdin's projections of the states", "program": "our DFT code", "known_error": "In our tests on 61 crystals, our DFT code and VASP agreed within 0.05 eV on a centre and 1 point on a share nine times in ten, but another choice of orbitals often changes a share by 10 to 60% of itself, and typically moves a centre by 0.1 eV, or by 0.3 for an early metal's d and 0.7 for a metal's p."}, "notes": ["Our DFT code projects the states on free atoms' orbitals, made orthogonal by Löwdin's method, and our own script averages over energy, so counts and shares are approximate.", "A shell's centre is the mean energy of the middle 80% of its filled states, over all its element's atoms, and its marks are the means around their 10% and 90% points. Its count includes its share of the bonds, so a formally empty shell has one too.", "Energies are from the Fermi level, and states are counted down to −12 eV, or −17 for Nb 4d, Sn 5s and Sn 5p. A shell may have gaps between its marks, so its centre is a mean and needn't be a level. Weight in a distant band can pull a mark far out, and the centre too.", "Densities of states are of both spins, and are converged to about 5%, except beside narrow peaks and in dips. Those at the Fermi level are averaged over about 0.1 eV, so beside a steep edge they take in its tail.", "The rest of the states lies in shells that aren't named, such as most elements' outer s, or in no orbital, as between the atoms. Most metals' empty p shells aren't projected on, so their neighbours' counts and shares take in part of that weight.", "These states are calculated without spin–orbit coupling, which would split Sn 5p."], "caution": "The crystal's structure or ground state is in some doubt; see the notes after the results.", "structure": {"cell": {"a": 4.188, "c": 7.814}, "sites": [["Ni", "4f", "1/3", "2/3", 0.5941], ["Nb", "2c", "1/3", "2/3", 0.25], ["Sn", "2a", 0, 0, 0]], "relaxed_in": "r²SCAN", "starting_structure": "a calculated one from the Alexandria database"}, "values": {"filled_shells": {"Ni 3d": {"electrons_per_atom": 8.9, "centre_eV": -2.26, "lower_mark_eV": -3.7, "upper_mark_eV": -1.0}, "Nb 4d": {"electrons_per_atom": 4.3, "centre_eV": -2.68, "lower_mark_eV": -5.6, "upper_mark_eV": -0.5}, "Sn 5s": {"electrons_per_atom": 1.3, "centre_eV": -8.76, "lower_mark_eV": -10.1, "upper_mark_eV": -4.3}, "Sn 5p": {"electrons_per_atom": 3.1, "centre_eV": -3.9, "lower_mark_eV": -6.2, "upper_mark_eV": -0.9}}, "states_at_the_fermi_level_per_eV_per_atom": 0.69, "mean_states_per_eV_per_atom_in_ranges_from_the_fermi_level": {"−1.5 to 0 eV": 0.97, "−0.3 to 0 eV": 0.85, "0 to 0.3 eV": 0.48, "0 to 1.5 eV": 0.72}, "shares_at_the_fermi_level_percent": {"Ni 3d": 50, "Nb 4d": 37, "Sn 5p": 10, "Sn 5s": 1, "the rest": 2}, "states_at_the_fermi_level_per_eV_per_atom_of_its_element": {"Ni 3d": 0.68, "Nb 4d": 1.01, "Sn 5s": 0.017, "Sn 5p": 0.28}}, "ground_state": {"method": "r²SCAN", "program": "our DFT code", "energy_above_hull_meV_per_atom": 41, "magnetic_order": "none"}, "notes_on_the_results": {"notes": ["Within 1.5 eV of the Fermi level the density of states, per eV and atom and averaged over about 0.1 eV, is highest (2.20) at −1.40 eV. Within 1.5 eV of the Fermi level it is lowest (0.18) at +0.65 eV.", "The remaining notes are on the crystal's structure and ground state.", "Learned potentials relaxed some other structures of this formula and put them higher, and DFT didn't calculate them, so one may still be lower."]}, "run_times": {"this_property": ["Our DFT code, r²SCAN single point with density of states (8 atoms, 500 k-points, 2,916-point k-mesh for the density of states): 35 s on 4 vCPUs (AMD EPYC)."]}}